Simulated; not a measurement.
{"fragment": "Ti(HI)(NH)I2", "formula": "TiH2NI3", "face": "TiN(100)", "about": "Part of a network of reactions for the thermal atomic layer deposition of TiN on itself. The slab was cut from the crystal at rev-vdW-DF2's lattice (a = 4.230 Å), and is 6.4 Å thick, with its lowest 50% of atoms held and N and Ti outermost. In rev-vdW-DF2 it had the lowest surface energy of 6 endings with the film's own formula, of 6 low-index faces that aren't polar, each in its smallest cell. In rev-vdW-DF2's tests of this slab with Cl, CO and an adatom, a finer k-mesh than the energies' moved an energy of adsorption by up to 0.03 eV (1.4%), a wider cell (where the site was the same) by 0.010 eV (0.5%), and more held layers by 0.12 eV (6.2%), where the percentages are of those energies' mean size. Its low work function can bring the program's warning of density in the vacuum, but 7.5 Å more vacuum moved the energies of NH₃, NH₂ and Br by under 0.001 eV (0.1% of their binding). Vibrations are taken on a rigid slab, so by the reduced mass the stretch of a bond to one of its N, other than H's, can be a quarter or more too low.", "method": "Plane-wave PAW DFT. rev-vdW-DF2 made the structures and vibrations, from starts that learned potentials proposed, and r²SCAN+rVV10, optB88-vdW and RPBE are single points on those structures. optB88-vdW is close kin to rev-vdW-DF2, so their agreement shows little, and RPBE has no dispersion, so it binds large fragments too weakly. A star marks what is adsorbed. Each fragment is alone in its cell on a clean face, where a film that grows is crowded and rough. Energies are electronic, with no zero-point energy unless they say so. The slab is Ti48N48, with its lowest 48 atoms held, in a cell of 1.07 nm² by 25 Å, with a dipole correction. Its k-mesh is 2×2 shifted for structures and 3×3 for energies, which are extrapolated from a Gaussian smearing of 0.2 eV. Each energy had a search for lower electronic states. rev-vdW-DF2's also tested for a magnet, and the other methods have spin only where it found one. Free molecules and solids were relaxed in rev-vdW-DF2 too, in cells and meshes of their own, and each method has one cutoff for them and the slab. Atoms count as bonded within 1.22 times the sum of their covalent radii plus 0.1 Å, and hollows of different stacking aren't told apart. Wavenumbers are with the slab held still, so by the reduced mass the stretch of a bond to one of its atoms is too low, by up to about half where that atom is much the lighter.", "search": "The learned potential PET-MAD relaxed 112 starts, which were made by docking it at random sites. It then tried 96 changes to the lowest. Another learned potential relaxed 144 more starts. DFT relaxed 3 of the proposed structures.", "known_errors": ["Against 9 binding energies of H, O and small molecules on Ru, Rh and Ir, derived from measurements, the mean absolute error was 0.33 eV (29% of the mean size) in rev-vdW-DF2, 0.49 (43%) in r²SCAN+rVV10, 0.33 (29%) in optB88-vdW and 0.29 (25%) in RPBE. In rev-vdW-DF2, all of them were too strong. RPBE's error is mostly that of NH₃ and two alkanes, which it binds too weakly or not at all. In rev-vdW-DF2, 7 differences between them of over 0.2 eV (0.61 on average) were 25% off, and 100% had the right sign. So rev-vdW-DF2 missed our pass mark (0.2 eV and 25%, with differences under 50% off and 85% right in sign). Trends between faces are barely tested. No measured case had a halogen, a precursor or a large ligand, or was on Mo or a compound.", "In all 26 whole reactions that were checked against tabulated enthalpies (of metal halides, carbonyls and RuO₄), all four methods put the way from the gaseous precursor to the film too far uphill, by a mean 1.6 to 1.9 eV a molecule (47% to 57% of the mean size). Their spread doesn't show this error, and how it's shared among the steps is unknown.", "A random 75 early fragments were searched again, about three times as hard and from another seed. In rev-vdW-DF2 that found a state over 0.1 eV lower (3% of a mean formation energy) in 6 of them, by at most 0.8 eV. The larger ones among them had had about 50 to 65 starts on PET-MAD, where later ones have 112."], "first_starts_that_became_something_else_on_PET-MAD": {"Ti(NH)I3* + H*": 58, "Ti(NH)I2* + HI*": 14, "Ti(NH)I2* + H* + I*": 9, "Ti(NH2)I2* + I*": 6, "others": 8}, "formation_energy_eV": {"reaction": "Ti(solid) + 3 HI(g) + NH3(g) → Ti(HI)(NH)I2* + 2 H2(g)", "rev-vdW-DF2": -5.57, "r²SCAN+rVV10": -6.15, "optB88-vdW": -5.97, "RPBE": -3.52, "range": "2.63 eV, 50% of their mean size (0.58 eV without RPBE)", "signs": "agree"}, "in_rev-vdW-DF2": {"bonded": "Ti to 1 N and 4 Ti; I to 1 Ti (×3); N to 1 Ti", "bonds_to_the_slab_Å": {"Ti1–N(s)": [1.98], "Ti1–Ti(s)": [2.81, 3.07, 3.12, 3.3], "I2–Ti(s)": [3.24], "I4–Ti(s)": [3.03], "I5–Ti(s)": [3.0], "N6–Ti(s)": [2.04]}, "own_bonds_Å": {"Ti1–I2": 3.14, "I2–H3": 1.66, "Ti1–I4": 2.77, "Ti1–I5": 2.74, "Ti1–N6": 1.8, "N6–H7": 1.02}, "bader_charge_e": -0.48, "bader_charges_e": {"Ti1": 1.6, "I2": 0.04, "H3": -0.08, "I4": -0.56, "I5": -0.59, "N6": -1.25, "H7": 0.36}, "work_function_eV": {"clean": 3.17, "with_it": 3.71}, "d_band_centre_of_the_bonded_atoms_when_clean_eV": 0.79, "largest_move_of_a_slab_atom_Å": 0.21, "wavenumbers_cm-1": "24 36 50 51 58 67 71 76 109 154 196 254 274 304 380 414 422 549 738 1911 3411", "poses_and_their_eV_above_it_on_the_structures_mesh": [["Ti to 1 N and 4 Ti; I to 1 Ti (×3); N to 1 Ti", 0.0], ["Ti to 1 N and 4 Ti; I to 1 Ti (×3); N to 1 Ti", 0.08]], "structure_Å": "Ti1 0.00 0.00 2.10; I2 0.30 -2.97 3.09; H3 1.87 -3.50 2.92; I4 -2.49 -0.85 2.95; I5 2.61 0.24 2.92; N6 -0.38 1.76 2.08; H7 -0.52 2.52 2.75; Ti(s) -2.14 -0.71 -0.06; Ti(s) 0.45 -2.42 -0.10; Ti(s) 2.19 0.16 -0.05; Ti(s) -0.40 1.87 0.05; N(s) 0.03 -0.26 0.14"}, "doubts": ["Some of these results are doubtful; see the notes after them."], "notes_on_the_results": {"doubts": ["In DFT 1 of its 3 starts didn't stay whole, and the lowest of those became Ti(NH)I2* + HI*, so this minimum may be a high and short-lived one, whose energy is no guide to how strongly the face binds it."]}, "run_times": ["a search for a fragment's poses with the learned potential PET-MAD (103 atoms): 718 s on 16 vCPUs (AMD EPYC).", "relaxations with a learned potential, and not DFT (103 atoms): 10 s on one shared H100.", "rev-vdW-DF2 relaxation of a slab, 4 runs (96 to 103 atoms): 72 to 523 s each on 16 vCPUs (AMD EPYC, Intel Xeon).", "rev-vdW-DF2 single point on a slab, with a search for lower electronic states, 3 runs (96 to 103 atoms): 53 to 828 s each on 16 vCPUs (AMD EPYC, Intel Xeon).", "r²SCAN+rVV10 single point on a slab, with a search for lower electronic states, 2 runs (96 to 103 atoms): 141 to 346 s each on 16 vCPUs (AMD EPYC, Intel Xeon).", "optB88-vdW single point on a slab, with a search for lower electronic states, 2 runs (96 to 103 atoms): 53 to 68 s each on 16 vCPUs (AMD EPYC).", "RPBE single point on a slab, with a search for lower electronic states, 2 runs (96 to 103 atoms): 53 to 125 s each on 16 vCPUs (Intel Xeon).", "rev-vdW-DF2 force constants of an adsorbate by finite differences in the DFT code, 2 runs (103 atoms): 347 to 858 s each on 16 vCPUs (AMD EPYC, Intel Xeon)."]}